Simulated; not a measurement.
{"formula": "Sr2PdAs3", "space_group": "Fmmm", "property": "Bader charges", "method": {"name": "r²SCAN+rVV10, with Bader's analysis of the density", "program": "our DFT code", "known_error": "In our tests on over 100 crystals, our DFT code's and VASP's mean charges of an element differed by 0.01 e in the median, and by about 0.3 e at most, in perchlorates, where our DFT code's match a calculation with all the electrons."}, "notes": ["Sites are numbered by element in the order of the structure's list, and are given only where an element's atoms differ by 0.05 e or more.", "A Bader charge is not an oxidation state: in a salt it's usually smaller, and in an alloy it also counts how the atoms share the space.", "Our own script averages the atoms' charges, and gives any maximum of the density on a bond between two like atoms of a non-metal or metalloid to those atoms.", "Electrons between the atoms, as in an electride, count as an atom's unless the density has a maximum there."], "values": {"mean_charges_e": {"Sr": 1.43, "Pd": -0.65, "As": -0.74}, "charges_of_unlike_sites_e": {"As1": -0.78, "As2": -0.72}, "mean_basin_volumes_Å3": {"Sr": 19.2, "Pd": 25.1, "As": 27.7}}, "structure": {"cell": {"a": 8.796, "b": 9.317, "c": 14.305}, "sites": [["Sr", "8f", 0.25, 0.25, 0.25], ["Sr", "8g", 0.2428, 0, 0], ["Pd", "8i", 0, 0, 0.3235], ["As", "8i", 0, 0, 0.1537], ["As", "16m", 0, 0.2234, 0.4152]], "relaxed_in": "r²SCAN+rVV10", "starting_structure": "a calculated one from the Alexandria database"}, "ground_state": {"method": "r²SCAN+rVV10", "program": "our DFT code", "energy_above_hull_meV_per_atom": 75, "magnetic_order": "none"}, "run_times": {"this_property": ["Our DFT code, r²SCAN+rVV10 single point with Bader charges (12 atoms, 360 k-points): 13 s on 16 vCPUs (AMD EPYC)."]}}